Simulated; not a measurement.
{"formula": "ZnAlON", "space_group": "Pmc2_1", "property": "second-order optical susceptibility", "method": {"name": "r²SCAN perturbation theory to third order, for the electrons at low frequency with the ions held", "program": "The DFT code, with our own scripts for the figures over directions", "known_error": "In our tests on 17 crystals with gaps over 1.5 eV in r²SCAN, a main entry was typically 15% from the one measured with infrared light and at worst 3 times it, in NaNO₂, and small entries were far rougher."}, "notes": ["The response has local fields but no excitons, and keeps r²SCAN's own gap, which is about 2.5 eV on its k-mesh, though a mesh can miss the band edges.", "d is half of χ⁽²⁾, in Voigt's notation with x, y and z along a, b and c. Symmetry, and Kleinman's at low frequency, gives the entries that aren't listed, and all change sign in the inverted crystal.", "A powder's d is Kurtz and Perry's root mean square over orientations, which ignores phase matching. The largest d is a size, without its sign.", "Miller's ratio is the powder's d over the cube of the mean linear susceptibility.", "r²SCAN can make the gap of an oxide of Zn far too narrow and the electrons' response too large, as in our tests it made ZnO's d₃₃ three times what Zu et al. (arXiv:2304.14532) measured.", "The remaining notes are on the crystal's structure and ground state.", "The gap of an oxide of Zn, Cd, In or tetravalent Sn in r²SCAN is often half the real one."], "values": {"powder_d_pm_per_V": 1.62, "largest_d_with_pump_and_harmonic_polarised_alike_pm_per_V": 3.72, "light_polarised_for_that_d": "along c", "d_pm_per_V": {"d33": -3.72, "d32": 1.33, "d31": 0.03}, "refractive_indices_for_light_polarised": {"along a": 1.999, "along b": 2.052, "along c": 2.074}, "miller_ratio_pm_per_V": 0.051}, "structure": {"cell": {"a": 3.146, "b": 5.514, "c": 5.084}, "sites": [["Zn", "2a", 0, 0.1504, 0], ["Al", "2b", 0.5, 0.3352, 0.4872], ["O", "2b", 0.5, 0.3609, 0.8456], ["N", "2a", 0, 0.1899, 0.3849]], "relaxed_in": "r²SCAN", "starting_structure": "a calculated one from the Open Quantum Materials Database"}, "ground_state": {"method": "r²SCAN", "program": "dft", "energy_above_hull_meV_per_atom": 0, "magnetic_order": "none"}, "run_times": {"this_property": ["r²SCAN DFPT Raman tensors and χ⁽²⁾ with their ground state (8 atoms, 140 k-points, 270-point k-mesh for the density and further k-points of its own for the field's response): 31 s on 16 vCPUs (AMD EPYC)."]}}